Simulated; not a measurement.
{"material": "amorphous SiO₂/largely crystalline HfO₂ with an oxide layer of 75% Ac and 25% Eu", "family": "dipole layers between amorphous silica and largely crystalline hafnia", "design": {"dopant": "Eu", "codopant": "Ac", "share": 75}, "added_cations_1e14_per_cm2": {"Ac": 5.44, "Eu": 1.81}, "method": "Learned potentials made this structure. NEP89 quenched the two films, and PET-MAD relaxed them, and then, with every mass set to 25 u, melted the middle of the stack at 5000 K, held it at 3200 K for 4.5 ps, cooled it to 1400 K in 9 ps and then to 100 K, and relaxed it. r²SCAN in VASP at 420 eV (PAW, Γ point, dipole correction) then relaxed it for up to 12 steps, towards 0.12 eV/Å. Atoms tagged 0 stayed where the potentials put them, and those tagged 2 moved as one body. A threshold shift is the vacuum step of a blank, which is the same stack with a layer of HfO₂, less this stack's. The learned potential is poor for open 4f shells, so it melted Y in place of Eu, and only the DFT relaxation tells the two apart. There Eu is trivalent, with its 4f electrons held in the core, so their levels are left out of the gap. Our DFT code has no PAW file of Eu, Gd or Yb with 4f in the core, so VASP calculated these cells. The undoped ones are our DFT code's.", "check_against_measurements": "This method missed its check: for six elements, differences between mean shifts were 0.32 V off, where 0.25 was allowed and predicting no change gives 0.44. That supports a large change's direction, and not its size. The other quantities are unchecked. No measured shift was compared for Ac. No measured shift was compared for Eu.", "limits": "There is no silicon channel, gate metal or fixed charge, and the layer was put at the interface by hand. The potentials have no explicit long-range electrostatics. PET-MAD's energies favour large dipoles more than r²SCAN's do, so it probably exaggerates differences between layers. The slab's free faces can set its gap. The melt's height is fixed by an assumed volume for each oxide, which the added thickness mostly repeats.", "note": "This is one small glass. Its step scatters from glass to glass by 0.6 to 1.2 V, depending on the layer, so only the mean of many is a prediction. A state's shares are of its weight inside VASP's PAW spheres, and another division would give other shares.", "zero_of_the_shifts": "The blank only adds HfO₂ to HfO₂, which should shift nothing, yet its vacuum step lies 0.26 ± 0.05 V from that of the stack with no layer, for an unknown cause. So the zero of these shifts is unsure by about that much, and those from the blank were mostly more negative than the measured ones.", "threshold_shift_of_all_cells_V": {"mean": -0.591, "standard_error": 0.068, "cells": 127, "mean_from_the_stack_with_no_layer": -0.326}, "r2SCAN": {"vacuum_step_hafnia_less_silica_eV": -0.424, "slab_gap_eV": 4.059, "highest_filled_state_shares": {"Si": 0.0, "O": 0.91, "Hf": 0.04, "Ac": 0.04, "Eu": 0.02}, "lowest_empty_state_shares": {"Si": 0.25, "O": 0.49, "Hf": 0.01, "Ac": 0.19, "Eu": 0.07}, "threshold_shift_V": -1.88, "largest_force_left_eV_per_angstrom": 0.112, "dopants": {"Ac": {"effective_coordination_number": 5.34, "oxygen_bond_angstrom": 2.529, "share_of_its_oxygens_on_Si": 0.69, "share_of_its_oxygens_on_Hf": 0.31}, "Eu": {"effective_coordination_number": 5.66, "oxygen_bond_angstrom": 2.326, "share_of_its_oxygens_on_Si": 0.38, "share_of_its_oxygens_on_Hf": 0.62}}, "Si_O_Si_bridges": 40, "oxygens_on_one_Si": 16, "O_O_bonds": 0}, "structure_from_the_learned_potentials": {"cell_angstrom": [10.5, 10.5, 30.0], "elements": "Si O Si Si Si O O Si O O Si O O O O O Si O Si O O O O Si O Si Si O O O O Si O O O Si Si Si O O O Si Si Si Si O Si O O O O O O Si O O Si O O O O O O O O O Si O O Si O O Hf Hf O O O O Hf O Hf O O O O O O O Hf O O O O Hf Hf O O O Hf Hf O O Hf Hf O O O Hf O O O O O O O Hf Hf O Hf O O O O O O O O Hf O Hf O Hf Hf O O Hf O Hf O Hf O Hf Hf O Ac Ac O Ac O Eu O O Ac O O Eu O O O O Ac O Ac O", "tags": "00010100000110000111010101100011010000111011011010101100001101001110101121222121112211121121222212212221221122112221221111221112121121122122111111111111111111111111", "positions_angstrom": [[4.517, 4.554, 6.305], [3.075, 4.313, 6.998], [4.161, 9.939, 6.322], [6.166, 5.456, 13.799], [8.043, 7.101, 6.388], [4.675, 0.843, 10.264], [4.951, 3.144, 5.648], [3.866, 0.668, 8.803], [1.1, 3.578, 8.665], [8.564, 9.489, 8.753], [5.426, 1.963, 6.665], [0.011, 1.146, 14.981], [10.134, 0.559, 10.305], [9.339, 2.092, 8.393], [1.422, 2.11, 6.558], [8.844, 5.83, 5.791], [1.598, 0.598, 7.138], [5.518, 5.427, 12.243], [6.027, 1.651, 10.836], [7.346, 0.856, 10.273], [9.036, 8.365, 6.45], [6.073, 3.266, 10.479], [6.899, 2.22, 7.231], [9.128, 8.54, 16.644], [2.257, 0.732, 8.617], [5.19, 4.591, 10.849], [1.638, 5.946, 13.659], [7.51, 6.721, 7.885], [4.508, 1.939, 8.019], [8.569, 0.456, 6.496], [1.687, 4.913, 12.398], [2.526, 3.543, 12.102], [5.689, 4.797, 7.412], [7.59, 8.211, 17.18], [2.621, 10.382, 6.102], [6.006, 6.187, 8.184], [9.541, 4.578, 6.506], [8.461, 1.982, 7.012], [0.254, 6.786, 13.668], [5.661, 5.848, 9.784], [3.68, 4.036, 10.993], [9.264, 9.726, 7.286], [9.655, 2.081, 13.971], [3.424, 8.39, 12.974], [1.624, 3.633, 7.112], [1.598, 2.36, 11.37], [6.532, 2.297, 13.92], [5.227, 0.574, 5.85], [10.148, 7.301, 16.658], [0.638, 4.596, 6.247], [3.052, 2.954, 13.483], [5.017, 7.252, 7.463], [2.954, 6.93, 13.652], [8.644, 10.316, 10.194], [9.304, 4.631, 8.14], [4.519, 5.859, 5.314], [5.155, 7.275, 5.837], [0.322, 10.137, 7.331], [9.886, 9.751, 17.498], [2.173, 9.371, 13.215], [6.736, 7.377, 5.453], [10.036, 3.6, 14.02], [4.384, 8.617, 5.415], [4.37, 9.854, 7.961], [7.226, 6.698, 13.671], [9.807, 3.24, 10.603], [0.067, 1.897, 11.169], [8.979, 3.137, 5.99], [3.93, 8.176, 11.448], [10.008, 3.449, 9.025], [6.111, 1.646, 12.472], [6.726, 3.93, 13.918], [3.724, 2.911, 23.166], [7.009, 9.054, 19.105], [8.967, 1.5, 22.681], [3.726, 1.538, 24.64], [1.976, 4.029, 22.864], [7.044, 7.946, 20.934], [0.225, 2.914, 23.161], [5.452, 2.489, 19.079], [5.654, 1.259, 20.643], [8.757, 5.259, 18.687], [5.472, 1.5, 22.68], [3.722, 6.798, 24.611], [3.704, 5.211, 20.806], [5.06, 10.14, 19.729], [8.895, 2.588, 19.022], [1.979, 9.285, 22.852], [2.097, 6.552, 20.484], [2.239, 10.209, 19.457], [7.224, 4.359, 24.685], [0.514, 8.049, 20.966], [3.721, 4.356, 24.686], [0.227, 8.169, 23.132], [5.472, 5.507, 24.25], [8.973, 4.026, 22.869], [0.067, 3.509, 16.846], [3.73, 9.595, 24.67], [8.977, 0.244, 24.258], [1.813, 1.337, 20.542], [5.472, 4.027, 22.874], [0.226, 4.359, 24.679], [7.227, 8.165, 23.136], [5.384, 6.536, 20.505], [0.223, 6.798, 24.604], [5.47, 6.754, 22.658], [0.23, 2.657, 21.041], [8.884, 6.523, 20.461], [5.481, 9.283, 22.855], [1.976, 6.758, 22.654], [5.565, 1.769, 15.068], [2.12, 7.834, 18.675], [7.221, 1.541, 24.642], [0.228, 9.596, 24.67], [0.226, 1.54, 24.631], [8.96, 1.48, 20.66], [3.728, 8.166, 23.134], [7.221, 6.799, 24.613], [7.172, 4.004, 19.07], [3.706, 7.795, 20.998], [7.072, 3.184, 17.148], [3.723, 2.305, 20.952], [8.968, 6.755, 22.655], [7.231, 9.596, 24.676], [7.175, 5.412, 20.664], [8.985, 8.203, 19.342], [1.994, 2.561, 19.023], [1.976, 5.507, 24.243], [8.767, 9.082, 15.139], [7.222, 2.912, 23.167], [0.207, 5.591, 20.537], [5.358, 1.792, 17.084], [8.974, 5.506, 24.245], [3.839, 0.487, 17.267], [5.395, 7.823, 18.872], [5.479, 0.244, 24.259], [1.98, 1.502, 22.679], [3.779, 9.294, 18.402], [8.976, 9.284, 22.853], [1.98, 0.244, 24.256], [7.473, 0.18, 20.331], [3.717, 3.776, 19.305], [0.451, 9.026, 19.224], [2.241, 5.175, 18.753], [2.098, 2.586, 15.639], [6.196, 8.007, 11.65], [3.875, 3.433, 17.118], [10.328, 9.149, 13.326], [8.062, 1.786, 14.325], [0.234, 4.003, 19.032], [9.884, 1.371, 12.538], [7.2, 2.706, 21.0], [8.784, 1.408, 16.901], [5.321, 5.931, 15.096], [4.223, 8.28, 16.613], [6.045, 8.136, 15.486], [10.455, 0.248, 20.185], [8.467, 9.257, 11.407], [4.945, 8.711, 13.655], [5.356, 5.085, 18.857], [9.516, 5.277, 15.648], [1.718, 5.166, 15.12], [3.374, 6.074, 16.741], [6.71, 0.268, 17.596]]}, "structure_after_r2SCAN": {"cell_angstrom": [10.5, 10.5, 30.0], "elements": "Si O Si Si Si O O Si O O Si O O O O O Si O Si O O O O Si O Si Si O O O O Si O O O Si Si Si O O O Si Si Si Si O Si O O O O O O Si O O Si O O O O O O O O O Si O O Si O O Hf Hf O O O O Hf O Hf O O O O O O O Hf O O O O Hf Hf O O O Hf Hf O O Hf Hf O O O Hf O O O O O O O Hf Hf O Hf O O O O O O O O Hf O Hf O Hf Hf O O Hf O Hf O Hf O Hf Hf O Ac Ac O Ac O Eu O O Ac O O Eu O O O O Ac O Ac O", "tags": "00010100000110000111010101100011010000111011011010101100001101001110101121222121112211121121222212212221221122112221221111221112121121122122111111111111111111111111", "positions_angstrom": [[4.517, 4.554, 6.305], [3.075, 4.313, 6.998], [4.161, 9.939, 6.322], [6.102, 5.346, 13.787], [8.043, 7.101, 6.388], [4.671, 0.821, 10.244], [4.951, 3.144, 5.648], [3.866, 0.668, 8.803], [1.1, 3.578, 8.665], [8.564, 9.489, 8.753], [5.426, 1.963, 6.665], [-0.064, 0.87, 14.824], [10.126, 0.513, 10.206], [9.339, 2.092, 8.393], [1.422, 2.11, 6.558], [8.844, 5.83, 5.791], [1.598, 0.598, 7.138], [5.457, 5.298, 12.224], [6.026, 1.625, 10.803], [7.343, 0.844, 10.223], [9.036, 8.365, 6.45], [6.056, 3.231, 10.424], [6.899, 2.22, 7.231], [9.074, 8.26, 16.609], [2.257, 0.732, 8.617], [5.142, 4.534, 10.802], [1.564, 5.796, 13.582], [7.51, 6.721, 7.885], [4.508, 1.939, 8.019], [8.569, 0.456, 6.496], [1.647, 4.817, 12.276], [2.511, 3.468, 11.987], [5.689, 4.797, 7.412], [7.593, 7.792, 17.192], [2.621, 10.382, 6.102], [6.006, 6.187, 8.184], [9.541, 4.578, 6.506], [8.461, 1.982, 7.012], [0.163, 6.608, 13.582], [5.655, 5.815, 9.765], [3.63, 3.975, 10.84], [9.264, 9.726, 7.286], [9.596, 1.887, 13.875], [3.366, 8.238, 12.938], [1.624, 3.633, 7.112], [1.566, 2.26, 11.308], [6.466, 2.188, 13.905], [5.227, 0.574, 5.85], [10.119, 7.056, 16.477], [0.638, 4.596, 6.247], [3.114, 2.891, 13.338], [5.017, 7.252, 7.463], [2.868, 6.792, 13.628], [8.628, 10.288, 10.198], [9.304, 4.631, 8.14], [4.519, 5.859, 5.314], [5.155, 7.275, 5.837], [0.322, 10.137, 7.331], [9.827, 9.436, 17.51], [2.135, 9.247, 13.17], [6.736, 7.377, 5.453], [10.091, 3.375, 13.863], [4.384, 8.617, 5.415], [4.37, 9.854, 7.961], [7.197, 6.548, 13.628], [9.793, 3.207, 10.592], [0.03, 1.821, 11.12], [8.979, 3.137, 5.99], [3.892, 7.996, 11.418], [10.008, 3.449, 9.025], [6.099, 1.6, 12.424], [6.668, 3.819, 13.944], [3.667, 2.517, 23.064], [6.944, 8.661, 19.037], [8.91, 1.106, 22.578], [3.669, 1.145, 24.538], [1.92, 3.635, 22.762], [6.978, 7.57, 20.845], [0.168, 2.52, 23.059], [5.386, 2.12, 18.989], [5.598, 0.91, 20.541], [8.646, 4.935, 18.608], [5.415, 1.106, 22.578], [3.665, 6.405, 24.509], [3.643, 4.859, 20.714], [5.042, 9.772, 19.658], [8.809, 2.243, 18.929], [1.922, 8.892, 22.75], [2.039, 6.213, 20.38], [2.172, 9.896, 19.407], [7.167, 3.966, 24.582], [0.491, 7.714, 20.909], [3.664, 3.963, 24.584], [0.17, 7.775, 23.03], [5.415, 5.113, 24.148], [8.916, 3.632, 22.767], [-0.048, 3.179, 16.673], [3.673, 9.201, 24.568], [8.92, -0.15, 24.156], [1.75, 1.022, 20.456], [5.415, 3.633, 22.772], [0.169, 3.965, 24.577], [7.17, 7.772, 23.034], [5.317, 6.154, 20.406], [0.166, 6.405, 24.502], [5.413, 6.36, 22.556], [0.156, 2.314, 20.956], [8.801, 6.152, 20.36], [5.424, 8.89, 22.753], [1.919, 6.365, 22.552], [5.466, 1.571, 14.98], [2.049, 7.52, 18.627], [7.164, 1.147, 24.539], [0.171, 9.203, 24.568], [0.169, 1.146, 24.529], [8.908, 1.138, 20.556], [3.671, 7.772, 23.032], [7.164, 6.405, 24.51], [7.101, 3.65, 18.975], [3.655, 7.438, 20.916], [6.969, 2.82, 17.086], [3.677, 1.957, 20.872], [8.911, 6.361, 22.553], [7.174, 9.202, 24.573], [7.098, 5.035, 20.597], [8.95, 7.857, 19.335], [1.95, 2.226, 18.942], [1.919, 5.113, 24.141], [8.62, 8.97, 15.191], [7.164, 2.519, 23.065], [0.139, 5.291, 20.425], [5.247, 1.472, 16.991], [8.917, 5.113, 24.143], [3.724, 0.216, 17.249], [5.33, 7.447, 18.779], [5.422, -0.149, 24.157], [1.923, 1.109, 22.576], [3.699, 9.008, 18.362], [8.92, 8.89, 22.751], [1.923, -0.149, 24.154], [7.431, -0.138, 20.115], [3.651, 3.438, 19.189], [0.398, 8.706, 19.199], [2.203, 4.864, 18.676], [2.018, 2.375, 15.452], [6.179, 7.877, 11.666], [3.812, 3.118, 17.048], [10.285, 9.014, 13.352], [8.003, 1.673, 14.282], [0.165, 3.679, 18.877], [9.764, 1.224, 12.415], [7.137, 2.321, 20.931], [8.708, 1.059, 16.784], [5.266, 5.828, 15.076], [4.09, 8.086, 16.579], [5.993, 8.161, 15.53], [10.413, -0.088, 20.162], [8.434, 9.22, 11.392], [4.865, 8.576, 13.629], [5.306, 4.719, 18.795], [9.417, 5.044, 15.461], [1.634, 4.957, 15.008], [3.313, 5.842, 16.646], [6.537, -0.192, 17.313]]}, "run_times": ["melt and quench of 2 cells with the learned potential PET-MAD, 64 runs (164 atoms): 3,180 to 7,196 s each on 4 vCPUs (AMD EPYC).", "r²SCAN relaxation in VASP, 128 runs (164 atoms): 1,221 to 12,076 s each on 16 vCPUs (AMD EPYC, Intel Xeon).", "HSE06 single point in VASP, 4 runs (164 atoms): 1,514 to 2,201 s each on 16 vCPUs (AMD EPYC)."]}